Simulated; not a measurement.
{"formula": "Au3Sn3Sb", "space_group": "P2_1/m", "property": "plasma frequency and Fermi velocity", "method": {"name": "r²SCAN", "program": "The DFT code and BoltzTraP2 26.3.1", "known_error": "In our tests on 28 metals, its plasma frequencies missed the measured ones by 13% in the median and were mostly too high, most of all in the magnets Fe and FeSn, at 1.7 and 2.6 times the measured."}, "notes": ["BoltzTraP2 interpolated the bands from 9452 irreducible k-points. The sums over the Fermi surface are at 300 K, without spin–orbit coupling. The plasma frequency is Drude's, unscreened. All electrons are taken to have one mean free path λ, which isn't calculated. Correlations that make electrons heavier are left out."], "values": {"plasma_frequency_eV": 3.41, "rms_fermi_velocity_1e5_m_per_s": 5.32, "resistivity_times_mean_free_path_1e-16_ohm_m2": 24.2, "lowest_plasma_frequency_eV": 2.89, "highest_plasma_frequency_eV": 3.66, "resistivity_times_mean_free_path_along_best_axis_1e-16_ohm_m2": 21.5, "resistivity_times_mean_free_path_along_worst_axis_1e-16_ohm_m2": 31.8}, "structure": {"cell": {"a": 7.707, "b": 5.309, "c": 8.86, "beta": 101.65}, "sites": [["Au", "2e", 0.0584, 0.25, 0.1878], ["Au", "2e", 0.5995, 0.25, 0.6007], ["Au", "2e", 0.684, 0.25, 0.1362], ["Sn", "2e", 0.4115, 0.25, 0.3032], ["Sn", "2e", 0.4228, 0.25, 0.8617], ["Sn", "2e", 0.8601, 0.25, 0.8817], ["Sb", "2e", 0.9045, 0.25, 0.4502]], "relaxed_in": "r²SCAN", "starting_structure": "a calculated one from the Alexandria database"}, "ground_state": {"method": "r²SCAN", "program": "dft", "energy_above_hull_meV_per_atom": 100, "magnetic_order": "none"}, "notes_on_the_results": {"notes": ["The plasma frequency is 3.66 eV along c, 3.62 along b and 2.89 normal to the bc plane, with a root mean square of 3.41. On their own k-mesh, these sums have 0.40 states per eV and atom at the Fermi level.", "The resistivity times λ is 21.5 × 10⁻¹⁶ Ω m² along c, 21.9 along b and 31.8 normal to the bc plane, with a harmonic mean of 24.2."]}, "run_times": {"this_property": ["r²SCAN single point with band energies, 24 runs (14 atoms, 144 k-points): from 29 s (bands at 66 k-points) to 3.9 min (bands at 946 k-points) on 16 vCPUs (Intel Xeon), summing to 32 min.", "BoltzTraP2, band interpolation and Boltzmann transport, 4 runs (14 atoms, 7 bands): from 3 s (66 irreducible k-points) to 6 s (1,224 irreducible k-points) on 4 vCPUs (AMD EPYC), summing to 20 s.", "BoltzTraP2, band interpolation and Boltzmann transport, 2 runs (14 atoms, 7 bands): 27 s (3,400 irreducible k-points) and 4.3 min (9,452 irreducible k-points) on 32 vCPUs.", "Together these used 11 vCPU-hours."]}}